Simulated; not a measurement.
{"material": "amorphous SiO₂/largely crystalline HfO₂ with an oxide layer of 50% Al and 50% Be, at 3.6×10¹⁴ cations/cm²", "family": "thinner and thicker dipole layers between amorphous silica and largely crystalline hafnia", "design": {"dopant": "Be", "codopant": "Al", "share": 50, "cations": 4}, "added_cations_1e14_per_cm2": {"Al": 1.81, "Be": 1.81}, "method": "Learned potentials made this structure. NEP89 quenched the two films, and PET-MAD relaxed them, and then, with every mass set to 25 u, melted the middle of the stack at 5000 K, held it at 3200 K for 4.5 ps, cooled it to 1400 K in 9 ps and then to 100 K, and relaxed it. r²SCAN at 500 eV (PAW, Γ point, dipole correction) then relaxed it for up to 12 steps, towards 0.12 eV/Å. Atoms tagged 0 stayed where the potentials put them, and those tagged 2 moved as one body. The undoped stacks' and crystalline oxides' values were calculated beforehand in the DFT code, with the same PAW files. A threshold shift is the vacuum step of a blank, which is the same stack with a layer of HfO₂, less this stack's. The blank's layer has as many cations as this one. What HSE06 adds to the blank is taken from a blank with eight. No cell was tested for whether bonds still join the silica to the hafnia.", "check_against_measurements": "At this dose the method failed its check. With La, Al and Y, mean shifts from the blank were 0.165 V off, where predicting no shift gives 0.166, though the three came out in the measured order. From the stack with no layer, which wasn't the check's zero, they were 0.05 V off. The measured values were interpolated or scaled from other doses, and the other elements and quantities are unchecked at this one. Measured with Al alone, in other stacks: +40 mV for each 10¹⁴/cm² (Suarez-Segovia et al., IEEE Electron Device Letters), and +0.12 V for 0.56 nm of its oxide (Zheng et al., IEEE Transactions on Electron Devices, 2022). No measured shift was compared for Be.", "limits": "There is no silicon channel, gate metal or fixed charge, and the layer was put at the interface by hand. The potentials have no explicit long-range electrostatics. PET-MAD's energies favour large dipoles more than r²SCAN's do, so it probably exaggerates differences between layers. The slab's free faces can set its gap. The melt's height is fixed by an assumed volume for each oxide, which the added thickness mostly repeats.", "note": "This is one small glass. Its step scatters from glass to glass by 0.6 to 1.2 V, depending on the layer, so only the mean of many is a prediction. A state's shares are as the DFT code divides it among the atoms, and another division would give other shares.", "zero_of_the_shifts": "The blank only adds HfO₂ to HfO₂, which should shift nothing, yet its vacuum step lies 0.21 ± 0.05 V from that of the stack with no layer, for an unknown cause. So the zero of these shifts is unsure by about that much, and those from the blank were mostly more negative than the measured ones.", "threshold_shift_of_all_cells_V": {"mean": 0.135, "standard_error": 0.071, "cells": 126, "mean_from_the_stack_with_no_layer": 0.341}, "r2SCAN": {"vacuum_step_hafnia_less_silica_eV": -2.296, "slab_gap_eV": 3.861, "highest_filled_state_shares": {"O": 0.93, "Si": 0.04, "Hf": 0.01, "Al": 0.0, "Be": 0.02}, "lowest_empty_state_shares": {"O": 0.38, "Si": 0.0, "Hf": 0.61, "Al": 0.01, "Be": 0.0}, "threshold_shift_V": 1.379, "largest_force_left_eV_per_angstrom": 0.102, "dopants": {"Al": {"effective_coordination_number": 3.95, "oxygen_bond_angstrom": 1.752, "share_of_its_oxygens_on_Si": 0.38, "share_of_its_oxygens_on_Hf": 0.75}, "Be": {"effective_coordination_number": 2.98, "oxygen_bond_angstrom": 1.569, "share_of_its_oxygens_on_Si": 0.71, "share_of_its_oxygens_on_Hf": 0.57}}, "Si_O_Si_bridges": 41, "oxygens_on_one_Si": 14, "O_O_bonds": 0}, "structure_from_the_learned_potentials": {"cell_angstrom": [10.5, 10.5, 27.0], "elements": "O Si O O O O O O Si Si O O O Si O O O Si O O Si O O O Si Si O Si Si Si Si O O O O O O Si Si O Si O Si O O O O O Si Si O O O Si O O O Si O O Si O Si O O Si Si O O O O O Hf O O O Hf O O O O O O O O O Hf O Hf O O O O O O O Hf O O O O O Hf O Hf O O O Hf O Hf Hf Hf O O O Hf O Hf Hf O O O Hf Hf O Hf O Hf O O Hf O O O Hf O Hf Hf Hf O Hf O O Al Be O Be O O O O Al", "tags": "110000110001111101010001101100011000100010010101110001001001010101101000212111222211222212122122111221111212222212121111211221222122111112122111111111111", "positions_angstrom": [[8.345, 2.781, 11.445], [0.715, 1.266, 9.294], [7.84, 9.416, 5.674], [8.157, 5.403, 7.464], [1.144, 0.239, 5.921], [3.814, 4.537, 5.662], [6.164, 9.008, 10.715], [6.635, 0.894, 9.778], [5.002, 1.686, 6.197], [2.759, 5.348, 6.624], [5.724, 2.92, 5.451], [3.8, 1.428, 11.651], [4.212, 10.266, 9.588], [3.185, 0.102, 10.803], [7.092, 4.988, 11.65], [5.501, 6.88, 12.272], [7.448, 3.324, 8.972], [8.548, 4.393, 11.366], [1.737, 1.59, 8.043], [3.014, 9.385, 11.836], [8.158, 5.497, 5.836], [0.932, 2.723, 5.723], [3.029, 6.828, 6.043], [9.137, 4.913, 9.931], [0.223, 7.542, 14.353], [9.995, 9.21, 8.727], [9.934, 8.611, 10.229], [1.572, 1.991, 14.058], [6.322, 9.556, 6.24], [4.019, 7.942, 6.658], [8.679, 4.283, 8.514], [5.194, 5.714, 10.025], [9.498, 4.899, 12.567], [1.177, 5.092, 6.523], [6.14, 9.698, 7.858], [0.122, 8.522, 5.678], [0.862, 2.948, 12.893], [4.744, 5.787, 8.52], [5.435, 4.437, 5.905], [9.903, 0.354, 8.776], [5.569, 5.412, 11.568], [5.652, 0.36, 5.58], [0.051, 3.935, 6.301], [4.661, 4.19, 12.2], [9.838, 3.474, 7.696], [5.045, 3.01, 9.99], [8.956, 8.503, 7.714], [0.672, 2.548, 15.321], [9.338, 8.647, 11.73], [6.188, 2.315, 9.098], [4.578, 7.365, 8.095], [5.369, 8.294, 5.826], [9.338, 4.465, 5.347], [6.535, 8.132, 12.066], [8.583, 6.984, 5.436], [2.973, 9.179, 6.568], [0.236, 2.462, 10.221], [1.333, 9.26, 6.525], [5.412, 1.902, 7.742], [1.703, 0.372, 10.248], [9.041, 8.372, 6.092], [8.995, 10.15, 12.222], [1.845, 1.586, 6.423], [6.691, 8.81, 13.556], [5.596, 4.886, 7.467], [3.957, 3.036, 11.19], [5.812, 10.008, 9.456], [3.397, 1.702, 6.014], [10.365, 7.985, 12.844], [3.217, 5.222, 8.207], [0.969, 8.95, 8.082], [6.674, 5.241, 5.206], [6.549, 7.78, 21.367], [6.024, 10.484, 15.822], [0.005, 6.042, 21.74], [1.066, 10.273, 16.832], [9.901, 0.693, 17.122], [1.686, 8.287, 14.568], [2.447, 9.538, 21.788], [5.252, 9.53, 21.737], [2.766, 4.283, 19.964], [0.046, 4.294, 19.777], [9.457, 6.127, 18.134], [1.616, 7.728, 17.18], [2.448, 6.032, 21.782], [8.022, 0.784, 19.976], [6.548, 0.781, 21.364], [7.694, 9.534, 21.794], [4.818, 0.928, 14.397], [0.053, 0.785, 19.78], [3.942, 7.664, 16.114], [10.498, 2.545, 21.731], [2.772, 0.783, 19.972], [0.676, 5.973, 14.66], [5.303, 7.775, 19.779], [8.024, 7.788, 19.983], [7.504, 9.215, 15.314], [1.34, 0.452, 13.706], [8.803, 0.222, 15.555], [5.295, 4.28, 19.771], [2.442, 2.537, 21.782], [8.445, 2.741, 14.219], [10.237, 7.888, 17.576], [4.329, 2.7, 18.132], [10.077, 4.026, 14.225], [0.054, 7.799, 19.788], [3.658, 9.788, 14.422], [8.018, 4.289, 19.971], [3.886, 6.032, 20.254], [7.689, 2.534, 21.782], [9.136, 6.038, 20.267], [1.298, 4.286, 21.36], [2.466, 6.147, 15.945], [5.301, 0.776, 19.776], [4.276, 9.447, 18.035], [5.251, 6.026, 21.732], [5.218, 7.627, 17.608], [8.058, 7.658, 11.748], [2.838, 9.479, 16.317], [7.247, 3.271, 15.983], [5.247, 2.533, 21.73], [9.614, 7.97, 15.504], [6.93, 8.001, 16.776], [1.304, 7.788, 21.37], [1.299, 0.787, 21.365], [3.183, 2.347, 14.171], [3.888, 9.533, 20.259], [7.694, 6.031, 21.792], [9.132, 2.538, 20.257], [1.56, 4.872, 17.14], [0.004, 9.546, 21.751], [3.882, 2.534, 20.253], [6.283, 1.022, 13.081], [9.095, 4.393, 16.01], [9.215, 9.552, 18.103], [8.132, 1.38, 12.728], [9.611, 2.495, 18.05], [6.544, 4.282, 21.359], [10.299, 4.349, 17.64], [9.14, 9.538, 20.271], [2.772, 7.786, 19.976], [5.249, 0.954, 17.61], [6.985, 1.921, 17.35], [6.373, 4.707, 16.976], [2.284, 9.522, 13.371], [4.1, 3.546, 14.718], [5.468, 2.827, 15.081], [1.158, 3.053, 11.265], [2.513, 3.567, 10.878], [4.195, 5.898, 18.106], [3.645, 4.876, 15.184], [3.701, 0.827, 16.369], [5.036, 4.32, 17.983]]}, "structure_after_r2SCAN": {"cell_angstrom": [10.5, 10.5, 27.0], "elements": "O Si O O O O O O Si Si O O O Si O O O Si O O Si O O O Si Si O Si Si Si Si O O O O O O Si Si O Si O Si O O O O O Si Si O O O Si O O O Si O O Si O Si O O Si Si O O O O O Hf O O O Hf O O O O O O O O O Hf O Hf O O O O O O O Hf O O O O O Hf O Hf O O O Hf O Hf Hf Hf O O O Hf O Hf Hf O O O Hf Hf O Hf O Hf O O Hf O O O Hf O Hf Hf Hf O Hf O O Al Be O Be O O O O Al", "tags": "110000110001111101010001101100011000100010010101110001001001010101101000212111222211222212122122111221111212222212121111211221222122111112122111111111111", "positions_angstrom": [[8.526, 2.809, 11.491], [0.71, 1.277, 9.274], [7.84, 9.416, 5.674], [8.157, 5.403, 7.464], [1.144, 0.239, 5.921], [3.814, 4.537, 5.662], [6.124, 8.974, 10.647], [6.662, 0.882, 9.761], [5.002, 1.686, 6.197], [2.759, 5.348, 6.624], [5.724, 2.92, 5.451], [3.893, 1.399, 11.655], [4.226, 10.34, 9.502], [3.218, 0.113, 10.729], [7.063, 4.889, 11.674], [5.51, 6.863, 12.261], [7.448, 3.324, 8.972], [8.565, 4.418, 11.351], [1.737, 1.59, 8.043], [3.09, 9.355, 11.706], [8.158, 5.497, 5.836], [0.932, 2.723, 5.723], [3.029, 6.828, 6.043], [9.112, 4.956, 9.914], [0.345, 7.713, 14.185], [9.995, 9.21, 8.727], [9.898, 8.594, 10.195], [1.628, 2.129, 13.872], [6.322, 9.556, 6.24], [4.019, 7.942, 6.658], [8.679, 4.283, 8.514], [5.174, 5.678, 10.033], [9.502, 5.104, 12.482], [1.177, 5.092, 6.523], [6.14, 9.698, 7.858], [0.122, 8.522, 5.678], [0.87, 3.112, 12.772], [4.744, 5.787, 8.52], [5.435, 4.437, 5.905], [9.903, 0.354, 8.776], [5.572, 5.403, 11.564], [5.652, 0.36, 5.58], [0.051, 3.935, 6.301], [4.626, 4.186, 12.246], [9.838, 3.474, 7.696], [5.118, 3.014, 10.027], [8.956, 8.503, 7.714], [0.679, 2.537, 15.179], [9.317, 8.647, 11.685], [6.214, 2.296, 9.085], [4.578, 7.365, 8.095], [5.369, 8.294, 5.826], [9.338, 4.465, 5.347], [6.5, 8.146, 12.014], [8.583, 6.984, 5.436], [2.973, 9.179, 6.568], [0.249, 2.513, 10.149], [1.333, 9.26, 6.525], [5.412, 1.902, 7.742], [1.719, 0.429, 10.261], [9.041, 8.372, 6.092], [8.982, 10.125, 12.228], [1.845, 1.586, 6.423], [6.587, 8.892, 13.458], [5.596, 4.886, 7.467], [3.989, 3.005, 11.163], [5.82, 10.022, 9.425], [3.397, 1.702, 6.014], [10.452, 8.012, 12.669], [3.217, 5.222, 8.207], [0.969, 8.95, 8.082], [6.674, 5.241, 5.206], [6.758, 8.197, 21.079], [6.136, 10.791, 15.627], [0.214, 6.459, 21.452], [1.157, 10.467, 16.527], [10.099, 1.159, 16.604], [1.836, 8.412, 14.361], [2.656, 9.955, 21.5], [5.461, 9.946, 21.449], [2.974, 4.699, 19.676], [0.255, 4.71, 19.489], [9.693, 6.579, 17.861], [1.841, 8.03, 16.969], [2.657, 6.449, 21.494], [8.23, 1.2, 19.688], [6.756, 1.198, 21.076], [7.902, 9.951, 21.506], [4.897, 1.249, 14.181], [0.261, 1.202, 19.492], [4.151, 8.001, 15.84], [10.706, 2.962, 21.443], [2.98, 1.2, 19.684], [0.776, 6.162, 14.498], [5.511, 8.192, 19.491], [8.233, 8.204, 19.695], [7.57, 9.529, 15.034], [1.404, 0.602, 13.444], [8.922, 0.564, 15.048], [5.504, 4.696, 19.483], [2.65, 2.954, 21.494], [8.548, 3.07, 14.138], [10.464, 8.385, 17.309], [4.492, 3.102, 17.852], [10.193, 4.295, 14.084], [0.263, 8.216, 19.5], [3.734, 10.102, 14.237], [8.227, 4.706, 19.683], [4.095, 6.449, 19.966], [7.898, 2.951, 21.494], [9.345, 6.454, 19.979], [1.507, 4.703, 21.072], [2.663, 6.446, 15.687], [5.51, 1.193, 19.488], [4.466, 9.795, 17.775], [5.46, 6.442, 21.444], [5.417, 7.952, 17.323], [8.031, 7.663, 11.75], [3.018, 9.773, 16.14], [7.268, 3.744, 15.654], [5.455, 2.95, 21.442], [9.777, 8.272, 15.295], [7.135, 8.361, 16.544], [1.512, 8.204, 21.082], [1.507, 1.203, 21.077], [3.197, 2.597, 13.937], [4.096, 9.95, 19.971], [7.902, 6.448, 21.504], [9.34, 2.955, 19.969], [1.717, 5.089, 16.794], [0.212, 9.962, 21.463], [4.091, 2.95, 19.965], [6.537, 1.138, 13.069], [9.191, 4.775, 15.812], [9.395, 10.054, 17.77], [8.4, 1.449, 12.856], [9.799, 2.851, 17.752], [6.752, 4.699, 21.071], [10.444, 4.753, 17.387], [9.349, 9.955, 19.983], [2.981, 8.202, 19.688], [5.404, 1.337, 17.344], [7.092, 2.374, 16.998], [6.422, 5.22, 16.657], [2.387, 9.668, 13.218], [4.21, 3.939, 14.091], [5.539, 3.2, 14.7], [1.172, 3.128, 11.155], [2.568, 3.528, 10.792], [4.28, 6.27, 17.825], [3.727, 5.234, 14.713], [3.831, 1.177, 16.146], [5.16, 4.721, 17.706]]}, "run_times": ["melt and quench of 2 cells with the learned potential PET-MAD, 64 runs (153 atoms): 2,022 to 5,559 s each on 4 vCPUs (AMD EPYC, Intel Xeon).", "r²SCAN relaxation, 128 runs (153 atoms): 87 to 717 s each on 16 vCPUs (AMD EPYC, Intel Xeon).", "HSE06 single point, 4 runs (153 atoms): 352 to 826 s each on 16 vCPUs (AMD EPYC, Intel Xeon)."]}